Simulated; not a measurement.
{"what": "Modifying a surface, as before an etch: OH replaced by F, on a rearranged form of amorphous InGaZnO₄ with OH", "coverage": "1 exchange in the cell, which is 0.9 per nm²", "series": "The coverage changes, through 1, 2, 4, 6 and 8 in the cell.", "method": "Plane-wave PAW DFT in our DFT code, with a smooth cutoff centred on 570 eV, a Γ-centred 2×2 mesh, a dipole correction, and Gaussian smearing of 0.02 eV, extrapolated to zero. Slabs and gases were relaxed in r²SCAN+rVV10. RPBE, rev-vdW-DF2 and HSE06 are single points on the r²SCAN+rVV10 structures and lattice, and of those only rev-vdW-DF2 has dispersion. The cell keeps the untreated lattice, so a modified layer can be strained. Energies have no zero-point, thermal or spin–orbit terms, and none is a barrier. Each slab's energy had a search for lower electronic states, spin-polarised ones included (a lighter one in HSE06). Each gas is the lowest of a few shapes, in each functional's own lowest spin, which needn't be the measured ground state.", "starting_surface": "Ga₁₂In₁₂Zn₁₂H₁₄O₅₅, over 116.4 Å². The slab was cut from a glass that the learned potential PET-MAD-S 1.6 quenched from the melt, and that r²SCAN+rVV10 relaxed to zero stress. Its lower part is held, and carries three split water molecules. That potential placed the water, and annealed the slab, and r²SCAN+rVV10 then chose among several forms. This is one patch of 1.2 nm² of one glass, whose sites differ from each other and from other patches'. All that, and any count in its name, describes the surface as it was first made. A further search with nothing added, on learned potentials and then in DFT, found a rearranged form, which is the start here. Its energy against the first, in eV a cell, is -0.44 in r²SCAN+rVV10, -0.20 in RPBE and -0.43 in rev-vdW-DF2. Back bonds broken: 3 Ga–O, 2 In–O and 1 Zn–O. New ones: 2 In–O, 1 Ga–O and 1 Zn–O. A real surface needn't have this form.", "search": "Basin hopping with short anneals, on the learned potentials PET-MAD-XS and PET-MAD-S (1.6), which have no spin, tried 4,833 structures, with the added atoms on the surface, in its bonds and beneath it. The lowest from a search that began on the surface as it was first made was a start and a candidate too. The lowest structures with other added elements were also tried here, first on a learned potential. The surface's own atoms could move, but none was added or lost beyond the exchange, which fixes only the net composition. A structure didn't count if a molecule had come off (but for a hydride that hydrogen bonds hold), if two like added atoms had bonded, if one lay among the held atoms, or if it stood over 6 Å above the starting top. DFT calculated 17 of them and relaxed 16, with PET-MAD-S choosing the optimiser's steps. The lowest in this cell needn't be the real surface's form, nor one that it can reach.", "known_errors": "This surface's values haven't been checked against measurements. On elemental metals, r²SCAN+rVV10 overbound 14 measured adatoms by a mean 12% of their bonds (0.41 eV), and RPBE erred by 5%. Against nine measured enthalpies of reactions among main-group gases, the bare electronic energies were off by a mean 2% (0.16 eV) in r²SCAN+rVV10, 8% in RPBE, 5% in rev-vdW-DF2 and 2% in HSE06. Against four of tungsten's fluorides, which also lack spin–orbit coupling, r²SCAN+rVV10 overbound by a mean 7% (0.9 eV). Removal energies haven't been checked against measurements, and aren't etch rates. They can jump by several eV between coverages, with how well the hole heals. Of about 1,600 whose remaining atoms another calculation also reached, a fifth were over 10% lower with the rest in its lowest known form. RPBE's removal energies can be far below the others'. In one test each on Si, TiN and HfO₂, relaxing the slabs in RPBE at its own volume raised them by 1, 5 and 19% (up to 0.65 eV), which closed under a fifth of that difference. A second search, twice as hard and from another seed, ended over 0.05 eV a cell above or below the first in 3 of 78 plain overlayers, and in 33 of 76 rebuilt layers. Those 33 differed by a median 3% of the mean reaction energy (0.04 eV), and four by over 10%. On the same structures and one k-point, VASP differed from our DFT code by a mean 0.7% in both 173 reaction energies (0.01 eV) and 100 removal energies (0.03 eV).", "lowest_structure_in_r²SCAN+rVV10": "The added atoms lie on the surface, and break none of its back bonds.", "reaction_energies_eV (negative is downhill)": [{"reaction": "OH(surface) + HF(g) → F(surface) + H₂O(g)", "mean_from_the_starting_surface": {"r²SCAN+rVV10": -0.38, "RPBE": -0.48, "rev-vdW-DF2": -0.35, "HSE06": -0.44}, "methods_on_its_sign": "they agree"}, {"reaction": "OH(surface) + 1/2 F₂(g) → F(surface) + 1/2 O₂(g) + 1/2 H₂(g)", "mean_from_the_starting_surface": {"r²SCAN+rVV10": -0.71, "RPBE": -0.82, "rev-vdW-DF2": -0.64, "HSE06": -0.73}, "methods_on_its_sign": "they agree"}], "the_modified_layer": {"about": "All in r²SCAN+rVV10, as means over each group. For the surface's own atoms, two numbers are the values before and after the modification. Bonds are judged by distance. A back bond joins two of the starting surface's atoms, other than H and terminal groups, and counts as broken once it's 25% longer or another atom has gone into it. ICOHP (more negative for a stronger covalent bond, and not a bond energy) and the bond order ICOBI come from our DFT code's own, still provisional projection, and compare only between bonds of the same elements. Bader's charges are left out where their basins are in doubt. Löwdin's depend on the projection, and show only trends.", "added_atoms": [{"atoms": "1 F, bonded to 1 Ga", "height_over_those_Å": 1.11, "Bader_charge_e": -0.77, "Löwdin_charge_e": -0.54, "F–Ga": {"length_Å": 1.787, "ICOHP_eV": -6.61, "ICOBI": 0.61}}], "lowest_and_highest_added_atom_over_the_starting_top_Å": [-1.43, -1.43], "mean_distance_to_the_nearest_like_added_atom_Å": {"F": 10.76}, "the_surface's_atoms": [{"atoms": "1 Ga, bonded to 1 F of the added atoms", "rise_Å": -0.03, "Bader_charge_e": [1.96, 2.0], "change_of_Löwdin_charge_e": 0.07, "back_bonds_an_atom": {"before": 3.0, "kept": 3.0}, "kept_back_bonds": {"to": "O", "length_Å": [1.857, 1.844], "ICOHP_eV": [-6.12, -6.27], "ICOBI": [0.635, 0.657]}}], "broken_back_bonds_in_the_cell": 0}, "levels_eV": {"about": "The edges are the highest filled and lowest empty levels on the mesh, from the vacuum over the top face. The whole slab's are often states of its untreated back, so the upper half's take only levels with a third or more of their weight above about the starting slab's middle, and can jump by 1 eV or more as a level crosses that share. They are a thin slab's, which may be surface states, and aren't the bulk's ionisation energy or electron affinity.", "edges": {"r²SCAN+rVV10": {"before": {"whole_slab": [-6.23, -4.21], "upper_half": [-6.33, -4.21]}, "after": {"whole_slab": [-6.26, -4.28], "upper_half": [-6.37, -4.28]}}, "HSE06": {"before": {"whole_slab": [-6.98, -3.91], "upper_half": [-7.24, -3.91]}, "after": {"whole_slab": [-7.01, -3.98], "upper_half": [-7.29, -3.98]}}}, "rise_of_the_vacuum_level_over_the_held_atoms'_potential": {"r²SCAN+rVV10": 0.07, "RPBE": 0.06, "rev-vdW-DF2": 0.06, "HSE06": 0.06}}, "other_structures": {"others_that_r²SCAN+rVV10_relaxed_to_within_0.01_to_0.2_eV_a_cell": 8, "some_with_other_sites_or_bonds (which needn't be the next lowest)": [{"r²SCAN+rVV10_energy_above_this_one_eV_a_cell": 0.04, "added_atoms": "1 F bonded to 1 In. Broken bonds of the surface's own: 0."}, {"r²SCAN+rVV10_energy_above_this_one_eV_a_cell": 0.38, "added_atoms": "1 F bonded to 1 In. Broken bonds of the surface's own: 5. New ones: 5."}]}, "structure": {"about": "Relaxed in r²SCAN+rVV10, in Cartesian Å, and without its 68 deepest atoms.", "cell": [[10.829, 0.0, 0.0], [0.318, 10.751, 0.0], [0.0, 0.0, 32.0]], "added": ["F 5.85 9.99 12.52"], "others": ["H 9.86 10.09 14.17", "H 0.73 4.13 13.80", "O 10.26 10.03 13.30", "O 0.61 3.80 12.91", "H 9.75 2.89 12.79", "O 10.28 6.49 12.75", "O 7.27 5.09 12.72", "H 3.42 0.47 12.67", "O 2.47 0.63 12.62", "H 3.44 8.74 12.55", "H 3.69 4.57 12.54", "O 8.94 2.45 12.48", "Zn 10.26 8.37 12.31", "O 3.77 3.64 12.28", "Ga 8.49 6.29 12.23", "Zn 9.48 0.59 11.95", "O 8.27 8.06 11.85", "In 1.98 2.48 11.76", "O 2.98 8.58 11.72", "Ga 7.84 3.72 11.69", "Ga 0.25 5.18 11.57", "Ga 7.14 9.43 11.41", "H 2.02 7.11 11.39", "Zn 1.84 10.21 11.20", "O 0.37 1.19 11.14", "O 1.76 6.21 11.09", "O 9.24 5.02 10.89", "O 6.46 2.80 10.88", "O 7.92 0.05 10.87", "O 11.02 9.17 10.75", "Ga 4.72 3.33 10.68", "O 1.06 3.91 10.32", "O 3.57 1.96 10.24", "Zn 4.16 8.66 10.18", "O 6.09 8.57 10.14"]}, "run_times": ["r²SCAN+rVV10 relaxation of the starting surface in our DFT code, with other functionals' single points, 2 runs (105 atoms): 732 to 1,729 s each on 16 vCPUs (AMD EPYC, Intel Xeon).", "r²SCAN+rVV10 relaxations of a gas in our DFT code, with other functionals' single points, 5 runs (2 to 3 atoms): 29 to 1,851 s each on 8 vCPUs (AMD EPYC).", "r²SCAN+rVV10 relaxations with the treatment undone, in our DFT code (105 atoms): 825 s on 16 vCPUs (AMD EPYC).", "HSE06 single points in our DFT code, from r²SCAN+rVV10's states, 2 runs (104 to 105 atoms): 752 to 1,409 s each on 32 vCPUs (AMD EPYC, AMD EPYC 9755).", "basin hopping on the learned potentials PET-MAD-XS and PET-MAD-S (1.6), 2 runs (104 atoms): 891 to 1,503 s each on 16 vCPUs (AMD EPYC, Intel Xeon).", "r²SCAN+rVV10 relaxations of a coverage's candidates in our DFT code, with other functionals' single points (104 atoms): 5,215 s on 16 vCPUs (AMD EPYC 9755).", "relaxations with a learned potential, and not DFT (104 atoms): 3 s on one shared H100.", "a look for atoms to remove, on the learned potential PET-MAD-S (1.6): 2 s on 16 vCPUs (AMD EPYC)."]}